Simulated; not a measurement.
{"formula": "CaLa2S2F4", "space_group": "I4/mmm", "property": "lattice thermal conductivity", "of": {"temperature_K": 300}, "method": {"name": "the phonons' Boltzmann equation with three-phonon, four-phonon and isotope scattering, and wave-like tunnelling between branches, on forces from r²SCAN", "program": "The DFT code, phono3py 4.13 and FourPhonon 1.3, with our own scripts for the force constants", "known_error": "In our test of r²SCAN near 300 K on 44 crystals that are bonded in three dimensions, it lay typically 13% above single crystals' measured values and 50% above polycrystals', and one in ten was off by a factor of 2."}, "notes": ["The crystal is taken as perfectly ordered, and any mixing of its elements on one kind of site, as in a solid solution, would usually lower the conductivity, and greatly if their masses differ widely.", "The conductivity is a mean over directions, for the perfect lattice as it is at 0 K, whether or not that survives to this temperature.", "The force constants were fitted to the forces in 86 randomly displaced supercells, with Born charges found by perturbation theory with r²SCAN.", "The strongest bonds set the cubic forces' share, which says little of a loosely held atom.", "The carriers' medians are weighted by the heat that each mode carries, and that of the free path needn't be the product of the other two. These medians follow whichever modes still carry the heat, so more scattering can raise them.", "Branches are counted from the lowest at each wavevector.", "The phonons' mesh has 1,014 wavevectors, and a listed mode's share of the heat is that of all its equivalent wavevectors together. The modes nearest Γ also stand for the longer waves that the mesh misses, so their shares, and those of the lowest frequencies, depend on the mesh.", "Tunnelling between branches is in the conductivity, and is left out of the shares of the heat and of the medians.", "Wavevectors q are in the reciprocal axes of the conventional cell.", "The remaining notes are on the crystal's structure and ground state.", "The gap in r²SCAN is typically 20 to 30% too narrow, by our tests."], "structure": {"cell": {"a": 3.995, "c": 19.458}, "sites": [["Ca", "2a", 0, 0, 0], ["La", "4e", 0, 0, 0.3482], ["S", "4e", 0, 0, 0.1956], ["F", "8g", 0, 0.5, 0.0675]], "relaxed_in": "r²SCAN", "starting_structure": "a calculated one, made by putting other elements into a structure from the Materials Project or the Crystallography Open Database and relaxing it with the learned potential PET-OMat"}, "values": {"conductivity_W_per_m_K": 3.8, "conductivity_by_axis_W_per_m_K": {"a": 4.4, "b": 4.4, "c": 2.5}, "isotopically_pure_conductivity_W_per_m_K": 3.8, "conductivity_in_100_nm_grains_W_per_m_K": 2.8, "conductivity_by_axis_within_one_100_nm_grain_W_per_m_K": {"a": 3.4, "b": 3.4, "c": 1.7}, "frequency_below_which_heat_is_carried_in_100_nm_grains_cm-1": {"50%": 82, "90%": 213}, "percent_of_heat_by_the_lowest_three_branches_in_100_nm_grains": 54, "lattice_thermal_diffusivity_mm2_per_s": 1.7, "isochoric_heat_capacity_MJ_per_m3_K": 2.18, "heat_carriers": {"median_free_path_nm": 18, "median_speed_km_per_s": 2.9, "median_lifetime_ps": 6.0, "percent_of_heat_capacity_that_carries_half_the_heat": 1.2}, "frequency_below_which_heat_is_carried_cm-1": {"50%": 67, "90%": 191}, "percent_of_heat_by_frequency_cm-1": {"0 to 25": 6, "25 to 50": 31, "50 to 75": 18, "75 to 100": 17, "100 to 125": 8, "125 to 150": 5, "150 to 175": 3, "175 to 200": 3, "200 to 225": 3, "225 to 250": 2, "over 250": 4}, "percent_of_heat_by_branch": {"1": 19, "2": 20, "3": 24, "4": 7, "5": 9, "6": 3, "7 to 27": 17}, "modes_that_carry_the_most_heat": [{"branch": 3, "at": "q = (1/13, 0, 0)", "equivalent_wavevectors": 4, "frequency_cm-1": 37, "speed_km_per_s": 5.7, "lifetime_ps": 29, "percent_of_heat": 5.5}, {"branch": 1, "at": "q = (1/13, 0, 1/3)", "equivalent_wavevectors": 8, "frequency_cm-1": 26, "speed_km_per_s": 3.0, "lifetime_ps": 46, "percent_of_heat": 3.9}, {"branch": 3, "at": "q = (0, 0, 1/3)", "equivalent_wavevectors": 2, "frequency_cm-1": 30, "speed_km_per_s": 5.3, "lifetime_ps": 50, "percent_of_heat": 3.5}, {"branch": 3, "at": "q = (1/13, 0, 1/3)", "equivalent_wavevectors": 8, "frequency_cm-1": 47, "speed_km_per_s": 5.3, "lifetime_ps": 12, "percent_of_heat": 3.2}, {"branch": 3, "at": "q = (1/13, 1/13, 0)", "equivalent_wavevectors": 4, "frequency_cm-1": 53, "speed_km_per_s": 5.6, "lifetime_ps": 19, "percent_of_heat": 3.0}, {"branch": 2, "at": "q = (1/13, 0, 0)", "equivalent_wavevectors": 4, "frequency_cm-1": 23, "speed_km_per_s": 3.5, "lifetime_ps": 43, "percent_of_heat": 3.0}, {"branch": 3, "at": "q = (1/13, 1/13, 1/3)", "equivalent_wavevectors": 8, "frequency_cm-1": 60, "speed_km_per_s": 5.2, "lifetime_ps": 8.3, "percent_of_heat": 1.9}, {"branch": 2, "at": "q = (1/13, 0, 1/3)", "equivalent_wavevectors": 8, "frequency_cm-1": 28, "speed_km_per_s": 3.2, "lifetime_ps": 19, "percent_of_heat": 1.8}], "heat_capacity_weighted_anharmonic_linewidth_percent_of_frequency": 3.0, "cubic_forces_at_classical_thermal_displacements_percent_of_harmonic": 16, "four_phonon_percent_of_heat_carrying_phonons_scattering": 7, "tunnelling_percent_of_conductivity": 8}, "ground_state": {"method": "r²SCAN", "program": "dft", "energy_above_hull_meV_per_atom": 5, "magnetic_order": "none"}, "notes_on_the_results": {"notes": ["The conductivity would be 7% higher without four-phonon scattering, and unchanged in the relaxation-time approximation.", "Our own correction for the longest sound waves, which phono3py's mesh samples poorly, gives 11% of the conductivity.", "The grains' walls are taken to scatter every phonon. The conductivity in grains includes 0.32 W/(m K) of tunnelling, which was calculated again with the walls' scattering added to the modes' widths. The values by axis within one grain include tunnelling.", "Tunnelling isn't calculated again for the mean values without four-phonon scattering and with one isotope of each element, but is held at 0.32 W/(m K).", "By the fitted force constants, the lowest optical mode at Γ is 72 cm⁻¹, moving the atoms mostly perpendicular to c, with 83% of its kinetic energy on La and 11% on F; and the lowest mode of the waves that double the cell, at the zone-boundary point q = (0, 0, 1), is 43 cm⁻¹, moving the atoms mostly perpendicular to c, with 75% of its kinetic energy on La and 16% on S. A mode can be low because its atoms are heavy, so these shares needn't show which atom is held most loosely.", "A separate calculation of its harmonic spectrum, by frozen waves, found no imaginary mode at its own wavevectors."]}, "run_times": {"this_property": ["Drawing of randomly displaced supercells: 1 s on 4 vCPUs (AMD EPYC).", "r²SCAN single point, 66 runs: from 10 s (27 atoms, 6 k-points) to 28 s (36 atoms, 12 k-points) on 4 vCPUs (AMD EPYC), summing to 22 min.", "r²SCAN single point, 24 runs (45 atoms): from 8 s (10 k-points) to 11 s (2×2×2 k-mesh) on 16 vCPUs (AMD EPYC), summing to 3.6 min.", "r²SCAN DFPT permittivity and Born charges with their ground state (9 atoms, 100 k-points, further k-points of its own for the field's response): 6 s on 16 vCPUs (AMD EPYC).", "phono3py and FourPhonon, phonon Boltzmann transport with three-phonon scattering and randomly sampled four-phonon processes, after a fit of force constants to given forces (9 atoms, 1,014 three-phonon q-points): 3.6 min on 16 vCPUs (AMD EPYC).", "Together these used 3.4 vCPU-hours."]}}